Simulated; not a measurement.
{"material": "amorphous Hf₅₈Y₂₀Nb₁₆Zr₆ oxide", "nominal_atomic_percent": {"Hf": 19.46, "Nb": 5.37, "O": 66.44, "Y": 6.71, "Zr": 2.01}, "how_its_cells_were_made": "The learned potential PET-MAD-S 1.6 cooled 6 melts of about 99 atoms (starting temperature 3800 to 4500 K) at 84 to 99 K/ps, with its pressure corrected to DFT's, to 45% of their starting temperature, and then to 300 K in a few ps. VASP, in r²SCAN+rVV10 without spin, then relaxed each glass's atoms and volume at 0 K. Springs kept the hot anions from pairing. So fast a quench leaves more disorder than a real glass has, and the composition may really crystallise or unmix.", "cell": "Number 5 of 6. One cell's values scatter about the glass's.", "atoms_in_the_cell": {"Hf": 19, "Nb": 6, "O": 66, "Y": 6, "Zr": 2}, "structure": {"method": "A learned potential's quench, last relaxed in r²SCAN+rVV10 by our DFT code.", "cubic_cell_side_angstrom": 10.601, "positions_angstrom": {"Hf": [[0.1, 5.02, 9.45], [4.94, 3.74, 2.61], [7.69, 9.03, 10.33], [7.96, 3.8, 7.17], [6.53, 8.66, 2.7], [1.1, 9.65, 5.21], [0.45, 8.29, 10.07], [0.93, 5.24, 4.93], [0.84, 1.36, 10.18], [1.47, 9.8, 1.97], [7.37, 3.19, 0.01], [6.3, 6.28, 0.51], [9.83, 4.2, 1.88], [9.86, 7.36, 2.5], [4.37, 6.76, 4.05], [8.46, 9.79, 5.32], [1.34, 2.18, 7.31], [9.45, 6.87, 6.92], [9.7, 2.31, 5.01]], "Nb": [[7.37, 1.21, 2.61], [4.29, 1.25, 0.38], [6.15, 7.27, 7.33], [4.29, 3.99, 5.92], [8.93, 0.77, 8.48], [3.83, 8.62, 10.59]], "O": [[0.79, 3.13, 9.02], [9.65, 5.94, 5.12], [0.2, 0.54, 8.28], [0.14, 6.43, 0.54], [8.28, 8.16, 3.77], [0.78, 5.91, 3.01], [2.18, 0.17, 3.65], [4.63, 5.7, 7.48], [0.99, 3.9, 0.99], [9.31, 1.55, 10.15], [9.5, 4.88, 7.85], [3.6, 2.89, 4.58], [2.46, 8.28, 9.01], [0.06, 3.26, 3.48], [8.77, 0.91, 3.82], [4.09, 1.79, 2.34], [8.77, 5.62, 2.66], [3.06, 5.75, 5.44], [8.43, 2.66, 1.87], [0.97, 6.27, 6.66], [3.96, 3.99, 0.83], [2.3, 7.99, 1.05], [7.16, 10.59, 9.23], [10.24, 8.9, 1.25], [8.19, 3.59, 5.19], [7.56, 2.47, 8.65], [0.85, 3.39, 5.73], [3.52, 5.3, 2.9], [10.35, 7.02, 8.71], [2.53, 1.14, 8.63], [3.62, 10.11, 1.29], [2.6, 1.94, 0.41], [4.61, 8.25, 7.73], [0.58, 1.0, 1.66], [10.22, 0.36, 5.5], [3.07, 3.46, 7.29], [10.07, 8.6, 5.98], [4.4, 10.23, 9.54], [9.06, 4.34, 10.56], [7.91, 7.5, 1.14], [4.31, 6.63, 10.59], [7.45, 5.76, 6.78], [6.88, 7.42, 9.24], [5.79, 7.22, 5.4], [1.43, 10.05, 10.44], [2.38, 8.55, 6.35], [9.38, 9.38, 9.33], [5.45, 4.81, 4.46], [5.66, 8.55, 0.7], [7.71, 8.3, 6.77], [6.2, 1.71, 0.94], [6.37, 4.74, 9.69], [0.69, 8.61, 3.5], [2.07, 0.55, 6.24], [4.91, 2.24, 9.46], [9.55, 2.33, 7.11], [7.49, 10.13, 1.56], [6.14, 2.17, 3.61], [5.96, 6.68, 2.7], [5.81, 3.22, 6.76], [2.17, 5.56, 9.2], [4.49, 8.71, 3.51], [7.8, 0.44, 6.74], [6.51, 4.45, 1.57], [6.59, 10.24, 4.01], [4.63, 0.12, 6.44]], "Y": [[2.35, 5.7, 1.13], [4.16, 4.28, 9.26], [4.4, 0.4, 4.26], [1.94, 2.38, 2.57], [7.48, 5.74, 4.4], [5.88, 1.12, 7.84]], "Zr": [[2.75, 6.77, 7.51], [3.14, 10.05, 7.66]]}}, "density": {"method": "The volume that VASP's r²SCAN+rVV10 gave after the learned potential's quench.", "known_error": "It was 4% from the measured density (root mean square) in 45 oxide glasses and dense films.", "g_per_cm3": 7.97}, "thermal_conductivity": {"method": "Calculated by the harmonic theory of Allen and Feldman, in r²SCAN+rVV10 without spin, by our plane-wave PAW DFT code. That relaxed the cell's atoms again at its volume, to 0.003 eV/Å, and found its force constants by perturbation theory, at 500 eV and Γ. They were interpolated to 4×4×4 wavevectors, with the long-ranged forces of the Born charges. A mode's diffusivity sums its couplings to the others by the heat flux, and we gave that sum's delta function a Gaussian's standard deviation of 1.1 meV, which is four spacings of the lower half of the modes. The modes have Bose–Einstein statistics, and the structure is frozen at every temperature. Anharmonicity, the long free paths of sound waves, any electrons' heat and a film's interfaces are left out.", "known_error": "It usually reads low, and it failed its check on films. For about 55 bulk oxide glasses at room temperature, it gave a median 0.8 of the measured value, and 0.65 to 1.1 for eight in ten. About a quarter of those were measured as diffusivities, which we multiplied by our own heat capacities. For 19 oxide and nitride films the median was 0.8 too, but that range was 0.5 to 1.6, and it predicted the changes between one laboratory's films no better than assuming none. In–Zn and In–Ga–Zn oxides read 0.45 to 0.75, and no oxide of Hf or Zr could be checked. Other temperatures are nearly unchecked, and the cold values can be much lower still, as Si₃N₄'s was at 100 K.", "at_300_k_w_per_m_k": 0.929, "along_x_y_and_z_at_300_k_w_per_m_k": [0.87, 0.994, 0.924], "by_temperature_w_per_m_k": {"100 K": 0.438, "150 K": 0.621, "200 K": 0.759, "250 K": 0.859, "300 K": 0.929, "400 K": 1.02, "500 K": 1.07, "600 K": 1.1}}, "dielectric_response": {"method": "Perturbation theory in r²SCAN+rVV10 by our DFT code, on a shifted 2×2×2 mesh, with the ions' part from the harmonic modes at Γ. One soft mode can dominate that part in a cell.", "known_error": "These weren't themselves checked against measurements. In 356 oxide cells both constants were a median 2% above those of a method in VASP, whose static constant erred by about 25% against measured oxides. That one was 1.6 to 1.8 times too high for five of nine films with much La or Zr, and only 0.4 to 0.6 of the four highest measured constants, those of Nb₂O₅, SrTa₂O₆, LaLuO₃ and a bismuth borate.", "electronic_dielectric_constant": 4.7, "static_dielectric_constant": 23.0, "mean_born_charges_e": {"Hf": 5.05, "Nb": 6.02, "O": -2.52, "Y": 4.05, "Zr": 5.02}}, "run_times": ["r²SCAN+rVV10 relaxation, perturbation theory with a field and Allen–Feldman sums in our DFT code (99 atoms): 684 s on 16 vCPUs (AMD EPYC)."]}